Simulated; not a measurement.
{"formula": "AgGaTe2", "space_group": "I-42d", "property": "second-order optical susceptibility", "method": {"name": "r²SCAN perturbation theory to third order, for the electrons at low frequency with the ions held, on the structure from r²SCAN+rVV10", "program": "The DFT code, with our own scripts for the figures over directions", "known_error": "The error of these figures isn't known, since our tests against measurement counted no such run."}, "notes": ["The response has local fields but no excitons, and keeps r²SCAN's own gap, which is about 0.8 eV on its k-mesh, though a mesh can miss the band edges.", "A direction in square brackets is a lattice vector's.", "The values leave out spin–orbit coupling.", "The remaining notes are on the crystal's structure and ground state.", "r²SCAN+rVV10 puts Cu's and Ag's filled d levels too high, so such a compound's gap is typically 0.6 to 1.1 eV too narrow, and can close.", "With spin–orbit coupling a gap in r²SCAN+rVV10 is usually too narrow, so it needn't be nearer the real one than the gap without."], "caution": "Some of these results are doubtful; see the notes after them.", "values": {"powder_d_pm_per_V": null, "largest_d_with_pump_and_harmonic_polarised_alike_pm_per_V": null}, "structure": {"cell": {"a": 6.327, "c": 12.05}, "sites": [["Ag", "4a", 0, 0, 0], ["Ga", "4b", 0, 0, 0.5], ["Te", "8d", 0.2684, 0.25, 0.125]], "relaxed_in": "r²SCAN+rVV10", "starting_structure": "a measured one from the Crystallography Open Database"}, "ground_state": {"method": "r²SCAN+rVV10", "program": "dft", "energy_above_hull_meV_per_atom": 0, "magnetic_order": "none"}, "notes_on_the_results": {"notes": ["This run failed a check, so its figures are only in these notes, as calculated, and aren't given as values. The program's own bound on the numerical error of its third-order response, in r²SCAN, stayed over a quarter of the largest entry on the meshes that were tried.", "d = χ⁽²⁾/2 in pm/V, with x, y and z along a, b and c: d₁₄ = +174, and symmetry gives the rest.", "Kurtz and Perry's root mean square over orientations, as for a powder, is 147 pm/V. With the pump and its harmonic polarised alike, d reaches 201 pm/V, along [221].", "The electrons' refractive index at low frequency is 3.144 for light polarised across c and 3.154 along it. Miller's ratio, the powder's d over the cube of the mean susceptibility of 8.90, is 0.208 pm/V.", "The k-points, the basis and the real-space grids leave an error of up to about 98% of the largest entry of χ⁽²⁾. That is the program's own bound, whose part from the k-points was 2 to 25 times the true error in our tests.", "The remaining notes are on the crystal's structure and ground state.", "Learned potentials relaxed some other structures of this formula and put them higher, and DFT didn't calculate them, so one may still be lower."]}, "run_times": {"this_property": ["r²SCAN DFPT Raman tensors and χ⁽²⁾ with their ground state, 2 runs (8 atoms): 15 min (4×4×4 k-mesh, 6×6×6 k-mesh for the field's response in a reduced basis) and 85 min (5×5×5 k-mesh, 640-point k-mesh for the field's response in a reduced basis) on 16 vCPUs (AMD EPYC)."]}}